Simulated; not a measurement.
{"material": "CuAu3", "space_group": "Pm-3m (221)", "method": "Plane-wave PAW DFT in our DFT code, on a perfect, fully ordered crystal, which may really be disordered, or stable only at another pressure or temperature. The main method, r²SCAN, relaxed it at 0 K within its space group, and searched its primitive cell for a lower electronic or magnetic state. Its Fermi surface is in r²SCAN, PBEsol, LAK (the meta-GGA of Lebeda, Aschebrock and Kümmel), HSE06 and r²SCAN with spin–orbit coupling, all from that structure and any moments, with no further search. Spin–orbit coupling is left out unless it's named. The interpolated bands were cut into sheets at a row of energies, for a thermal mean at 295 K, and Chambers's formula was summed over the electrons' semiclassical orbits on them, without magnetic breakdown. Except in any section on phonons, the scattering isn't calculated. Every state is assumed to have either the same mean free path λ or the same relaxation time, whose size then cancels from the weak-field Hall coefficient. In r²SCAN, LAK and r²SCAN with spin–orbit coupling the sheets are the program's coarser ones, since the run with the usual ones failed. The Hall tensors for assumed scattering in r²SCAN, LAK and r²SCAN with spin–orbit coupling, at 295 K, and any bands' parts of them, come instead from further runs, in which our own code summed the weak-field limit of Chambers's formula over the sheets' triangles, with no orbits. Those sheets were cut at the usual accuracy, though in r²SCAN, LAK and r²SCAN with spin–orbit coupling without the program's optional refinement.", "definitions": "The Hall tensor R is that of E = (R B) × J, and is negative for electrons. Its mean is a third of its trace. The Hall density is 1/|eR|, from that mean, and counts the carriers only for a single round pocket. ρλ is the resistivity times an equal path, and its mean is that of the mean conductivity. The Hall mobility is the size of the mean R over the mean resistivity, so in an anisotropic metal it mixes directions. It's left out where the anisotropy is extreme, or puts it above the mobility for every choice of axes. The ballistic conductance is per area of the named plane. x lies along a, y in the plane of a and b, and z at right angles to both.", "tests": "Our tests, as shares of a Hall tensor's largest component (or of 0.5e-10 m³/C, if that is more), for assumed scattering: in the main method, finer meshes and sheets moved about 4,000 metals' tensors at 0 K by a median 0.3%, about one in 100 by over 10%, and the worst by 56%. Our own sum over the triangles stands in for the orbits where the usual sheets failed, where ρλ differs over tenfold between directions, or where the tensors at 0 and 295 K lie very far apart. In PBEsol, VASP with BoltzTraP2 repeated 131 cells of up to 8 atoms within a median 2.5% for equal paths and 5% for equal times, though a tenth were over about 20% off, and the worst 73%. The finer settings moved the mean transverse magnetoresistance at 100 T nm by a median 0.3% of itself and up to 20%, where it's over 0.001%. HSE06's k-mesh is twice as coarse as the others', and neither it nor the phonons' meshes were tested.", "lab_check": "Our Hall coefficients missed their lab check, which was fixed beforehand for equal paths. In 15 nonmagnetic compounds at room temperature, two of them silicides and none an aluminide, the main method's differed from the measured ones by a median 59%, with one sign wrong, and 5 of 14 elements' signs were wrong too. For equal times the compounds' differed by 57%, with no sign wrong. With the phonons' own scattering they differed by 39%, with no sign wrong, in the 14 that gave a value. Most of the measurements are of films or were read off figures, and three doubtful ones were left out. Other studies of three of our worst misses, which we looked for only afterwards, differ from those used by up to tenfold and lie nearer to ours, so these figures may overstate our errors up to twofold.", "series": ["The Au–Cu system: Hall coefficients", "Crystals in Pm-3m with 3 Au and 1 X in the primitive cell: Hall coefficients"], "doubts": ["Some of these results are doubtful; see the notes after them."], "with_the_phonons'_scattering": {"method": "The linearised Boltzmann equation was solved at 295 K, at each functional's own 0 K lattice and without spin–orbit coupling, with harmonic phonons and their couplings from density-functional perturbation theory. It leaves out thermal expansion, anharmonicity, defects and all other scattering. The mean free path is ρλ over the resistivity, averaged over three axes.", "by_method": {"r²SCAN": {"Hall_coefficient_1e-10_m3_C": -0.461, "resistivity_uohm_cm": 4.93, "mean_free_path_nm": 20.7, "Hall_mobility_cm2_V_s": 9.3, "cell_lengths_A": [4.01, 4.01, 4.01]}, "PBEsol": {"Hall_coefficient_1e-10_m3_C": -0.347, "resistivity_uohm_cm": 4.85, "mean_free_path_nm": 22.5, "Hall_mobility_cm2_V_s": 7.2, "cell_lengths_A": [3.974, 3.974, 3.974]}, "RPBE": {"Hall_coefficient_1e-10_m3_C": -0.553, "resistivity_uohm_cm": 5.21, "mean_free_path_nm": 19.8, "Hall_mobility_cm2_V_s": 11.0, "cell_lengths_A": [4.087, 4.087, 4.087]}}, "the_resistivity's_lab_check": "This method missed its lab check. At room temperature the main method differed from the measured phonon-limited resistivities of 10 compounds by a factor of 1.6 on average (7 too low). Studies of one compound can differ by 70%. It differed from 16 less certain values, most of which include defects' resistance, by a factor of 1.9 on average (15 too low)."}, "Hall_coefficient_at_295_K_for_assumed_scattering_1e-10_m3_C": {"r²SCAN": {"equal_mean_free_paths": -0.692, "equal_relaxation_times": -0.66}, "PBEsol": {"equal_mean_free_paths": -0.671, "equal_relaxation_times": -0.672}, "LAK": {"equal_mean_free_paths": -0.696, "equal_relaxation_times": -0.639}, "HSE06": {"equal_mean_free_paths": -0.757, "equal_relaxation_times": -0.51}, "r²SCAN with spin–orbit coupling": {"equal_mean_free_paths": -0.739, "equal_relaxation_times": -0.402}}, "its_mean_for_equal_paths": {"sign": "All 5 methods with a value have it negative, though they share that assumption.", "range_across_methods_1e-10_m3_C": 0.086, "as_percent_of_their_mean_size": 12.0}, "from_that_mean": {"r²SCAN": {"sign": "as of electrons", "Hall_density_1e22_per_cm3": 9.01, "Hall_density_per_atom": 1.45, "Hall_mobility_for_each_nm_of_path_cm2_V_s": 0.676}, "PBEsol": {"sign": "as of electrons", "Hall_density_1e22_per_cm3": 9.31, "Hall_density_per_atom": 1.5, "Hall_mobility_for_each_nm_of_path_cm2_V_s": 0.626}, "LAK": {"sign": "as of electrons", "Hall_density_1e22_per_cm3": 8.97, "Hall_density_per_atom": 1.45, "Hall_mobility_for_each_nm_of_path_cm2_V_s": 0.716}, "HSE06": {"sign": "as of electrons", "Hall_density_1e22_per_cm3": 8.24, "Hall_density_per_atom": 1.33, "Hall_mobility_for_each_nm_of_path_cm2_V_s": 0.702}, "r²SCAN with spin–orbit coupling": {"sign": "as of electrons", "Hall_density_1e22_per_cm3": 8.44, "Hall_density_per_atom": 1.36, "Hall_mobility_for_each_nm_of_path_cm2_V_s": 0.669}}, "by_band_in_r²SCAN_for_equal_paths": {"about": "The bands near the Fermi level, upwards in energy, but for those with next to no part. Two that a screw axis sticks together on a face of the zone count as one.", "bands": [{"percent_of_the_conductivity": 44.4, "part_of_the_mean_Hall_coefficient_1e-10_m3_C": 1.53}, {"percent_of_the_conductivity": 45.4, "part_of_the_mean_Hall_coefficient_1e-10_m3_C": -1.03}, {"percent_of_the_conductivity": 10.2, "part_of_the_mean_Hall_coefficient_1e-10_m3_C": -1.2}]}, "magnetoresistance": {"about": "The rise of the resistivity in a field, in % and to no finer than 0.001, for equal paths. It depends only on the field times the path. A mean is over fields and currents along x, y and z. These values have no lab check.", "transverse_mean": {"r²SCAN": {"100 T nm": 3.0, "1000 T nm": 56.0}, "PBEsol": {"100 T nm": 3.1, "1000 T nm": 55.0}, "LAK": {"100 T nm": 3.1, "1000 T nm": 56.0}, "HSE06": {"100 T nm": 2.9, "1000 T nm": 55.0}, "r²SCAN with spin–orbit coupling": {"100 T nm": 2.9, "1000 T nm": 54.0}}, "longitudinal_mean": {"r²SCAN": {"100 T nm": 0.73, "1000 T nm": 14.0}, "PBEsol": {"100 T nm": 0.64, "1000 T nm": 12.0}, "LAK": {"100 T nm": 0.86, "1000 T nm": 15.0}, "HSE06": {"100 T nm": 0.59, "1000 T nm": 12.0}, "r²SCAN with spin–orbit coupling": {"100 T nm": 0.6, "1000 T nm": 12.0}}}, "Fermi_surface": {"r²SCAN": {"rho_lambda_1e-16_ohm_m2": 10.2, "mean_speed_1e5_m_s": 11.6, "ballistic_conductance_1e15_S_m2": {"(001)": 0.711, "(110)": 0.75, "(111)": 0.732}}, "PBEsol": {"rho_lambda_1e-16_ohm_m2": 10.7, "mean_speed_1e5_m_s": 10.7, "ballistic_conductance_1e15_S_m2": {"(001)": 0.682, "(110)": 0.715, "(111)": 0.696}}, "LAK": {"rho_lambda_1e-16_ohm_m2": 9.72, "mean_speed_1e5_m_s": 12.3, "ballistic_conductance_1e15_S_m2": {"(001)": 0.748, "(110)": 0.791, "(111)": 0.772}}, "HSE06": {"rho_lambda_1e-16_ohm_m2": 10.8, "mean_speed_1e5_m_s": 13.0, "ballistic_conductance_1e15_S_m2": {"(001)": 0.67, "(110)": 0.712, "(111)": 0.699}}, "r²SCAN with spin–orbit coupling": {"rho_lambda_1e-16_ohm_m2": 11.1, "mean_speed_1e5_m_s": 10.6, "ballistic_conductance_1e15_S_m2": {"(001)": 0.659, "(110)": 0.694, "(111)": 0.678}}}, "at_0_K": {"Hall_coefficient_1e-10_m3_C": {"r²SCAN": {"equal_mean_free_paths": -0.687, "equal_relaxation_times": -0.663}}, "largest_change_of_a_component_with_finer_meshes_and_sheets_in_r²SCAN": {"equal_mean_free_paths": {"1e-10_m3_C": 0.001, "percent_of_the_largest_component": 0.2}, "equal_relaxation_times": {"1e-10_m3_C": 0.002, "percent_of_the_largest_component": 0.3}}}, "copper_calculated_likewise": {"Hall_coefficient_at_295_K_1e-10_m3_C": {"with_the_phonons'_scattering": {"r²SCAN": -0.399, "PBEsol": -0.389, "RPBE": -0.477}, "equal_mean_free_paths": {"r²SCAN": -0.357, "PBEsol": -0.358, "LAK": -0.35, "HSE06": -0.375}, "equal_relaxation_times": {"r²SCAN": -0.452, "PBEsol": -0.453, "LAK": -0.444, "HSE06": -0.472}}, "transverse_magnetoresistance_at_100_T_nm_percent": {"r²SCAN": 0.027, "PBEsol": 0.027, "LAK": 0.027, "HSE06": 0.028}}, "structure_in_r²SCAN": {"conventional_cell": {"lengths_A": [4.0097, 4.0097, 4.0097], "angles_deg": [90.0, 90.0, 90.0]}, "primitive_vectors_A": [[4.0097, 0.0, 0.0], [0.0, 4.0097, 0.0], [0.0, 0.0, 4.0097]], "fractional_sites": [["Cu", 0.0, 0.0, 0.0], ["Au", 0.0, 0.5, 0.5], ["Au", 0.5, 0.0, 0.5], ["Au", 0.5, 0.5, 0.0]]}, "notes_on_the_results": {"doubts": ["In r²SCAN its bands' parts of the mean Hall coefficient for equal paths nearly cancel, so unequal scattering could change even its sign."]}, "run_times": ["r²SCAN relaxation of the crystal, with a search for lower electronic states, in our DFT code (4 atoms): 25 s on 32 vCPUs (Intel Xeon).", "r²SCAN Fermi sheets at 295 K, with their orbits in a magnetic field, in our DFT code, in which at least one calculation stopped for want of memory: 41 s on 16 vCPUs (AMD EPYC).", "r²SCAN Fermi sheets at 295 K, with their orbits in a magnetic field, in our DFT code (4 atoms): 83 s on 16 vCPUs (Intel Xeon).", "r²SCAN Fermi sheets at 0 K, with their orbits in a magnetic field, in our DFT code, 2 runs (4 atoms): 19 to 22 s each on 16 vCPUs (AMD EPYC, Intel Xeon).", "PBEsol Fermi sheets at 295 K, with their orbits in a magnetic field, in our DFT code (4 atoms): 170 s on 16 vCPUs (Intel Xeon).", "LAK Fermi sheets at 295 K, with their orbits in a magnetic field, in our DFT code, in which at least one calculation stopped for want of memory: 67 s on 16 vCPUs (AMD EPYC 9R45).", "LAK Fermi sheets at 295 K, with their orbits in a magnetic field, in our DFT code (4 atoms): 20 s on 16 vCPUs (AMD EPYC 9R45).", "HSE06 Fermi sheets at 295 K, with their orbits in a magnetic field, in our DFT code (4 atoms): 224 s on 16 vCPUs (Intel Xeon).", "r²SCAN with spin–orbit coupling Fermi sheets at 295 K, with their orbits in a magnetic field, in our DFT code, in which at least one calculation stopped for want of memory: 59 s on 16 vCPUs (AMD EPYC).", "r²SCAN with spin–orbit coupling Fermi sheets at 295 K, with their orbits in a magnetic field, in our DFT code (4 atoms): 44 s on 16 vCPUs (Intel Xeon).", "r²SCAN phonons and their Hall coefficient, in our DFT code (4 atoms): 917 s on 32 vCPUs (AMD EPYC 9755).", "PBEsol relaxation of the crystal, with a search for lower electronic states, in our DFT code (4 atoms): 19 s on 32 vCPUs (Intel Xeon).", "PBEsol phonons and their Hall coefficient, in our DFT code (4 atoms): 460 s on 32 vCPUs (Intel Xeon).", "RPBE relaxation of the crystal, with a search for lower electronic states, in our DFT code (4 atoms): 14 s on 32 vCPUs (AMD EPYC).", "RPBE phonons and their Hall coefficient, in our DFT code (4 atoms): 632 s on 32 vCPUs (Intel Xeon).", "r²SCAN Fermi sheets at 295 K, for the sum over their triangles, in our DFT code (4 atoms): 15 s on 16 vCPUs (AMD EPYC).", "LAK Fermi sheets at 295 K, for the sum over their triangles, in our DFT code (4 atoms): 13 s on 16 vCPUs (AMD EPYC).", "r²SCAN with spin–orbit coupling Fermi sheets at 295 K, for the sum over their triangles, in our DFT code (4 atoms): 21 s on 16 vCPUs (AMD EPYC)."]}